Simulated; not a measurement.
{"material": "I4/mcm Co₂B(211) on Pm-3m TbHg(100)", "family": "joints between two conductors", "design": {"substrate": "TbHg", "film": "Co2B", "fit": 1}, "method": "One abrupt interface between two stoichiometric slabs in vacuum, at 0 K, with the film strained to the substrate. Indices are on the axes of each space group's standard setting. Each crystal was relaxed beforehand in r²SCAN+rVV10 in VASP. The learned potential PET-MAD ranked its faces and endings, and with D3 chose the arrangement, and but for magnetic metals and some other magnets set the film's thinning and inner displacements and each slab's far face, which DFT holds as they are. r²SCAN+rVV10 in our DFT code (PAW, 480 eV, dipole correction) relaxed up to 6 Å on each side of the interface, and the same atoms of each slab alone, for up to three pairs of endings. The values are those of the pair with the highest work of separation less the cost of its two cuts, which is the potential's less what the bare slabs gain in DFT.", "check_against_measurements": {"summary": "The works were compared with published values for 30 pairs. The 6 pairs of solid elements, whose values rest on estimated surface energies, were 0.27 J/m² off (root mean square), but the 24 of a metal on a carbide, nitride or boride, mostly measured as liquid drops and then raised by 28% (the median by which the solid metals' calculated surface energies exceed their liquids' measured surface tensions), were 1.3 J/m² too high on average, and their differences hardly beat predicting none (1.15 against 1.26 J/m²). The work functions of 41 faces, nearly all of elements, were 0.31 eV off, and 0.11 eV too low on average. Works between other compounds, and the distance, are unchecked. About a fifth of the library was added after this comparison: most of its magnets, ordered alloys and semimetals, every crystal of over 24 atoms, and those with Pr, Nd or a noble gas.", "properties": {"work of separation": {"bar": "missed, with an error in a change of 1.18 J/m², against a bar of 0.45 and 1.44 for predicting no change", "least_change_taken_as_resolved": "1.45 J/m²"}, "contact potential": {"bar": "missed, with an error in a change of 0.41 eV, against a bar of 0.30 and 0.82 for predicting no change", "least_change_taken_as_resolved": "0.45 eV"}}}, "known_limit": "Where our DFT code holds a lanthanide's 4f shell in the core, it uses pslibrary's PAW files with an added f projector. That projector was set by agreement with VASP, so a repeat in VASP isn't wholly independent.", "warnings": ["The 4f electrons of Tb are held in the core, as for a trivalent atom, by pslibrary's PAW files with an added f projector that was set by agreement with VASP.", "Nothing tests how far the two crystals would react in time, or whether this interface could be grown. Other faces, endings or oxygen contents can give very different values."], "caution": "Some of these results are doubtful; see the notes after them.", "substrate": {"formula": "TbHg", "space_group": "Pm-3m", "lattice_lengths_A": [3.695, 3.695, 3.695], "face": "(100)", "cells_in_the_ending": 1, "outer_planes_before_relaxing": "Tb, Hg at 1.8 Å", "on_the_relaxed_bare_face": "each element's outermost atom lies at a depth of 0.0 Å for Tb and 1.6 Å for Hg", "bare_work_function_eV": 3.36}, "film": {"formula": "Co2B", "space_group": "I4/mcm", "lattice_lengths_A": [4.914, 4.914, 4.244], "face": "(211)", "cells_in_the_ending": 1, "outer_planes_before_relaxing": "CoB, Co₂ at 0.5 Å, CoB at 0.9 Å, CoB at 2.0 Å", "on_the_relaxed_bare_face": "each element's outermost atom lies at a depth of 0.0 Å for B and 0.2 Å for Co", "note": "The lattice lengths are the unstrained crystal's, and the bare levels the strained film's.", "bare_work_function_eV": 4.95}, "fit": "2 cells of Co₂B(211) on 4 of TbHg(100), with [11-3] along [010], in 54.6 Å² and 104 atoms; the film is strained by +2.7% and +1.3% in the plane and −2.2% along its normal", "values": {"work_of_separation_J_per_m2": 3.98, "shortest_distance_across_A": 2.57, "contact_potential_eV": 1.59}, "standard_errors": {}, "definitions": {"work_of_separation_J_per_m2": "The energy to part the interface into two relaxed slabs, with the film still strained.", "shortest_distance_across_A": "The shortest distance between an atom of the substrate and one of the film.", "contact_potential_eV": "The film's work function less the substrate's, on the bare faces that join."}, "search": ["the learned potential PET-MAD, with D3's dispersion, relaxed 32 placings of 2 pairs of endings, and has a work of separation of 4.31 J/m² for this one", "TbHg ends, before relaxing and in one cell of its face, in Tb, Hg at 1.8 Å", "Co₂B ends, before relaxing and in one cell of its face, in CoB, Co₂ at 0.5 Å, CoB at 0.9 Å, CoB at 2.0 Å", "the potential has no spin, and was given Y in place of Tb and Ni in place of Co", "in the search, ferromagnetic Co₂B kept its bulk's structure throughout"], "other_endings": [], "bonding": "shortest distance across 2.57 Å (Co–Tb, the film's atom first); contacts within 1.17 times their covalent radii and 0.7 Å of both atoms' shortest: Co–Tb 29.3 per nm² at 2.57–3.32 Å, B–Tb 11.0 per nm² at 2.65–2.76 Å", "structure": {"cell_A": [[-7.389, 0.0, 0.0], [-3.695, -7.389, 0.0], [0.0, 0.0, 38.4]], "symbols": "Hg Tb Hg Tb Hg Tb Hg Tb Hg Tb Hg Tb Hg Tb Hg Tb Hg Tb Hg Tb Hg Tb Hg Tb Hg Tb Hg Tb Hg Tb Hg Tb B Co Co Co Co B B Co Co Co Co B B Co Co Co Co B B Co Co Co Co B B Co Co Co Co B B Co Co Co Co B B Co Co Co Co B B Co Co Co Co B B Co Co Co Co B B Co Co Co Co B B Co Co Co Co B B Co Co Co Co B", "substrate_atoms": 32, "positions_from_the_learned_potential_A": [[-5.54, -1.85, 6.61], [-7.39, -3.7, 8.26], [-5.54, -1.84, 10.14], [-7.39, -3.69, 11.99], [-5.54, -1.85, 13.84], [-7.42, -3.69, 15.58], [-5.48, -2.06, 17.34], [-7.17, -3.58, 19.51], [-1.85, -1.85, 6.61], [-3.7, -3.7, 8.26], [-1.85, -1.84, 10.14], [-3.69, -3.69, 11.99], [-1.85, -1.85, 13.84], [-3.71, -3.72, 15.55], [-1.89, -2.06, 17.4], [-3.51, -3.76, 19.57], [-5.54, -5.55, 6.61], [-3.7, -0.01, 8.26], [-5.54, -5.54, 10.14], [-3.69, 0.0, 11.99], [-5.54, -5.54, 13.84], [-7.33, -7.37, 15.82], [-5.55, -5.32, 17.41], [-5.2, -0.06, 19.58], [-9.24, -5.55, 6.61], [-7.39, -0.01, 8.26], [-9.23, -5.54, 10.14], [0.0, 0.0, 11.99], [-9.24, -5.54, 13.84], [-7.34, -0.01, 15.86], [-9.22, -5.34, 17.4], [-5.12, -7.38, 19.56], [-7.57, -1.18, 31.79], [-3.86, -0.63, 31.63], [-5.07, -6.87, 31.32], [-10.01, -6.87, 31.3], [-1.98, -2.03, 30.99], [-3.82, -5.17, 30.83], [-9.32, -5.46, 29.88], [-7.47, -1.21, 29.72], [-4.98, -0.06, 29.41], [-2.53, -0.07, 29.39], [-3.74, -6.31, 29.08], [-1.88, -2.06, 28.93], [-7.38, -2.35, 27.97], [-3.68, -1.79, 27.82], [-1.19, -0.64, 27.5], [-6.13, -0.65, 27.48], [-1.8, -3.2, 27.17], [-3.64, -6.34, 27.02], [-9.13, -6.63, 26.06], [-7.28, -2.38, 25.91], [-2.95, -4.92, 25.6], [-2.34, -1.23, 25.57], [-7.25, -0.08, 25.26], [-1.7, -3.22, 25.11], [-5.35, -7.21, 24.15], [-9.03, -6.65, 24.0], [-1.01, -1.81, 23.69], [-4.1, -5.51, 23.67], [-3.46, -0.67, 23.35], [-7.15, -0.11, 23.2], [-5.25, -0.4, 22.24], [-5.25, -7.24, 22.09], [-10.15, -6.09, 21.78], [-2.16, -2.4, 21.76], [-7.06, -1.25, 21.45], [-3.36, -0.69, 21.29], [-5.72, -4.88, 31.79], [-9.41, -4.32, 31.63], [-6.92, -3.17, 31.32], [-4.47, -3.18, 31.3], [-7.53, -5.73, 30.99], [-5.67, -1.48, 30.83], [-3.78, -1.77, 29.88], [-5.62, -4.91, 29.72], [-3.13, -3.76, 29.41], [-8.07, -3.76, 29.39], [-5.59, -2.61, 29.08], [-7.43, -5.75, 28.93], [-5.53, -6.04, 27.97], [-9.22, -5.49, 27.82], [-6.74, -4.34, 27.5], [-4.28, -4.35, 27.48], [-7.34, -6.89, 27.17], [-5.49, -2.64, 27.02], [-3.59, -2.93, 26.06], [-5.43, -6.07, 25.91], [-4.79, -1.23, 25.6], [-7.89, -4.93, 25.57], [-5.4, -3.78, 25.26], [-7.24, -6.92, 25.11], [-7.19, -3.51, 24.15], [-3.49, -2.96, 24.0], [-6.55, -5.5, 23.69], [-5.95, -1.82, 23.67], [-9.0, -4.36, 23.35], [-5.3, -3.81, 23.2], [-3.41, -4.1, 22.24], [-7.09, -3.54, 22.09], [-4.61, -2.39, 21.78], [-7.7, -6.09, 21.76], [-5.22, -4.94, 21.45], [-8.9, -4.39, 21.29]], "relaxed_positions_A": [[-5.54, -1.85, 6.61], [-7.39, -3.7, 8.26], [-5.54, -1.84, 10.14], [-7.39, -3.69, 11.99], [-5.54, -1.85, 13.84], [-7.41, -3.69, 15.55], [-5.47, -2.06, 17.29], [-7.19, -3.56, 19.52], [-1.85, -1.85, 6.61], [-3.7, -3.7, 8.26], [-1.85, -1.84, 10.14], [-3.69, -3.69, 11.99], [-1.85, -1.85, 13.84], [-3.69, -3.71, 15.52], [-1.87, -2.03, 17.36], [-3.54, -3.77, 19.48], [-5.54, -5.55, 6.61], [-3.7, -0.01, 8.26], [-5.54, -5.54, 10.14], [-3.69, 0.0, 11.99], [-5.54, -5.54, 13.84], [-7.35, -7.38, 15.78], [-5.55, -5.31, 17.38], [-5.23, -0.07, 19.55], [-9.24, -5.55, 6.61], [-7.39, -0.01, 8.26], [-9.23, -5.54, 10.14], [0.0, 0.0, 11.99], [-9.24, -5.54, 13.84], [-7.36, -0.0, 15.82], [-9.21, -5.35, 17.34], [-5.15, -7.34, 19.64], [-7.56, -1.18, 31.82], [-3.86, -0.63, 31.66], [-5.07, -6.87, 31.35], [-10.01, -6.87, 31.33], [-1.98, -2.03, 31.02], [-3.82, -5.17, 30.86], [-9.31, -5.46, 29.91], [-7.46, -1.21, 29.75], [-4.98, -0.06, 29.44], [-2.52, -0.07, 29.42], [-3.73, -6.31, 29.11], [-1.88, -2.06, 28.95], [-7.37, -2.35, 28.0], [-3.67, -1.79, 27.84], [-1.19, -0.64, 27.53], [-6.13, -0.65, 27.51], [-1.79, -3.19, 27.2], [-3.63, -6.33, 27.04], [-9.13, -6.63, 26.09], [-7.28, -2.36, 25.92], [-2.93, -4.91, 25.61], [-2.35, -1.26, 25.6], [-7.25, -0.06, 25.26], [-1.68, -3.23, 25.12], [-5.4, -7.21, 24.24], [-9.03, -6.66, 23.98], [-1.0, -1.8, 23.67], [-4.09, -5.5, 23.66], [-3.47, -0.7, 23.39], [-7.09, -0.09, 23.16], [-5.21, -0.39, 22.17], [-5.28, -7.24, 22.2], [-10.2, -6.1, 21.69], [-2.08, -2.39, 21.63], [-7.08, -1.27, 21.51], [-3.42, -0.75, 21.36], [-5.71, -4.88, 31.82], [-9.4, -4.32, 31.66], [-6.92, -3.17, 31.35], [-4.46, -3.18, 31.33], [-7.52, -5.72, 31.02], [-5.67, -1.47, 30.86], [-3.77, -1.77, 29.91], [-5.61, -4.91, 29.75], [-3.13, -3.76, 29.44], [-8.07, -3.76, 29.42], [-5.58, -2.61, 29.11], [-7.42, -5.75, 28.95], [-5.53, -6.04, 28.0], [-9.21, -5.49, 27.84], [-6.73, -4.34, 27.53], [-4.28, -4.34, 27.51], [-7.34, -6.89, 27.2], [-5.48, -2.64, 27.04], [-3.59, -2.93, 26.09], [-5.43, -6.05, 25.93], [-4.78, -1.22, 25.61], [-7.89, -4.95, 25.6], [-5.39, -3.76, 25.26], [-7.22, -6.92, 25.12], [-7.23, -3.51, 24.22], [-3.48, -2.97, 23.97], [-6.53, -5.49, 23.69], [-5.94, -1.81, 23.67], [-9.01, -4.39, 23.37], [-5.26, -3.77, 23.17], [-3.35, -4.09, 22.13], [-7.13, -3.55, 22.14], [-4.65, -2.39, 21.69], [-7.62, -6.08, 21.67], [-5.25, -4.96, 21.51], [-9.0, -4.45, 21.34]], "largest_force_eV_per_A": 0.031}, "notes_on_the_results": {"warnings": ["The joined cell has rearranged, moving an atom of Tb in TbHg by 1.5 Å, and another search could end elsewhere.", "The crystals have begun to react or mix, and the values include that. These atoms have lost at least half of their shortest bonds to their own crystal, and are bonded to the other: 1 Tb of TbHg (from Hg to B) and 1 Tb of TbHg (from Hg to Co)."]}, "run_times": ["structure search with the learned potential PET-MAD and D3 (104 atoms): 197 s on 16 vCPUs (AMD EPYC).", "r²SCAN+rVV10 relaxation of a slab in our DFT code, 2 runs (72 to 104 atoms): 537 to 3,940 s each on 16 vCPUs (Intel Xeon).", "r²SCAN+rVV10 single point of a slab in our DFT code (104 atoms): 696 s on 60 vCPUs (AMD EPYC).", "r²SCAN+rVV10 relaxation of a slab in our DFT code (32 atoms): 226 s on 16 vCPUs (Intel Xeon).", "r²SCAN+rVV10 single point of a slab in our DFT code (32 atoms): 81 s on 16 vCPUs (AMD EPYC).", "r²SCAN+rVV10 single point of a slab in our DFT code (72 atoms): 416 s on 16 vCPUs (Intel Xeon).", "a step, with no result as it stopped with an error, 2 runs: 1,457 to 1,458 s each on 16 vCPUs (Intel Xeon)."]}